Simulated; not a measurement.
{"formula": "Ba2Co2PaO6", "space_group": "R-3m", "property": "magnetic ground state among collinear orders", "method": {"name": "r²SCAN+U (U = 2.3 eV on Co)", "program": "dft", "known_error": "On oxides and halides with a U in our tests, it told rightly whether a magnet has a net moment or is an antiferromagnet in 158 of 184, missed measured ordered moments by 0.3 μB on average, and gave an order to 10 of 11 that really have none."}, "notes": ["The moments are spins alone, and a site's is that within a sphere whose radius is about 0.4 of its atom's shortest bond.", "The values with spin–orbit coupling rest on a further run, with no atom moved and the spins started along c. All the others leave it out.", "Few compounds of Pa have been made, so a missing competing phase is likelier than usual.", "In our tests on oxides, the gap in r²SCAN with a U missed measured ones by 0.5 eV on average, and was about as often too wide as too narrow."], "caution": "Some of these results are doubtful; see the notes after them.", "structure": {"cell": {"a": 6.154, "c": 16.856}, "sites": [["Ba", "6c", 0, 0, 0.2178], ["Co", "6c", 0, 0, 0.4309], ["Pa", "3a", 0, 0, 0], ["O", "18h", 0.1559, 0.8441, 0.0829]], "relaxed_in": "r²SCAN+U (U = 2.3 eV on Co)", "starting_structure": "a calculated one from the Alexandria database"}, "values": {"magnetic_order": "antiferromagnetic", "kind_of_order_is_decided_in_this_method": true, "net_moment_μB_per_formula_unit": 0.0, "site_moments_μB": {"Co": [2.15, -2.15], "O": [0.03, -0.03]}, "with_spin_orbit": {"sizes_of_spin_moments_μB": {"Co": 2.15}}, "without_it_on_the_same_k_points": {"sizes_of_spin_moments_μB": {"Co": 2.15}}, "list_of_orders": [{"order": "the ground state's order (spins opposed in none of the Co–Co pairs at 2.33 Å and all at 4.84 Å)", "energy_meV_per_magnetic_atom": -4.9}, {"order": "spins opposed in none of the Co–Co pairs at 2.33 Å and 2/3 at 4.84 Å", "energy_meV_per_magnetic_atom": -3.4}, {"order": "spins opposed in none of the Co–Co pairs at 2.33 Å and 1/3 at 4.84 Å", "energy_meV_per_magnetic_atom": -1.3}, {"order": "parallel spins", "energy_meV_per_magnetic_atom": 0}, {"order": "spins opposed in all of the Co–Co pairs at 2.33 Å and all at 4.84 Å", "energy_meV_per_magnetic_atom": 211}]}, "ground_state": {"method": "r²SCAN+U", "program": "dft", "energy_above_hull_meV_per_atom": 159}, "notes_on_the_results": {"notes": ["By their coarse meshes of k-points, the list's energies can be several meV off.", "The lowest calculated mixture of competing phases rests on the fitted energy of Co, with which that metal's compounds are usually off by 0.1 eV for each of its atoms, and seldom by over 0.3. Alloys and other metal-rich compounds of Co are left out in r²SCAN+U, and one of them might lower the mixture.", "Spins are parallel out to 2.33 Å, and opposed in all of the Co–Co pairs at 4.84 Å and in none at 6.15 Å. The spins form (001) layers 2.3 to 3.3 Å apart, two up and two down.", "This is the lowest state found from nine collinear starts. The list's distances and energies, per Co, are from rougher runs with fewer k-points, on the structure relaxed from parallel spins. With the full k-points, and relaxed only where that promised a gain, this state lies 4.9 meV per Co below parallel spins. Relaxing this order promised next to no gain, so its structure is the one to which the parallel start relaxed. The list leaves out further states, from +214 up.", "The electrons with a U may settle in several states, and this is the lowest that a search found in this cell."]}}